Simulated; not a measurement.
{"formula": "K2Ti2Se5", "space_group": "C2/c", "property": "Bader charges", "method": {"name": "r²SCAN+rVV10, with Bader's analysis of the density", "program": "our DFT code", "known_error": "In our tests on over 100 crystals, our DFT code's and VASP's mean charges of an element differed by 0.01 e in the median, and by about 0.3 e at most, in perchlorates, where our DFT code's match a calculation with all the electrons."}, "notes": ["Sites are numbered by element in the order of the structure's list, and are given only where an element's atoms differ by 0.05 e or more.", "A Bader charge is not an oxidation state: in a salt it's usually smaller, and in an alloy it also counts how the atoms share the space.", "Our own script averages the atoms' charges, and gives any maximum of the density on a bond between two like atoms of a non-metal or metalloid to those atoms.", "The remaining notes are on the crystal's structure and ground state.", "The gap in r²SCAN+rVV10 is typically 20 to 30% too narrow, by our tests."], "structure": {"cell": {"a": 10.84, "b": 7.639, "c": 12.282, "beta": 108.1}, "sites": [["K", "8f", 0.2202, 0.1595, 0.3136], ["Ti", "8f", 0.097, 0.3461, 0.9419], ["Se", "4e", 0, 0.799, 0.25], ["Se", "8f", 0.0178, 0.3704, 0.1116], ["Se", "8f", 0.1903, 0.0476, 0.0363]], "relaxed_in": "r²SCAN+rVV10", "starting_structure": "a calculated one from the Open Quantum Materials Database"}, "values": {"mean_charges_e": {"K": 0.81, "Ti": 1.71, "Se": -1.01}, "charges_of_unlike_sites_e": {"Se1": -1.09, "Se2": -1.0, "Se3": -0.98}, "mean_basin_volumes_Å3": {"K": 20.9, "Ti": 10.6, "Se": 35.7}}, "ground_state": {"method": "r²SCAN+rVV10", "program": "our DFT code", "energy_above_hull_meV_per_atom": 23, "magnetic_order": "none"}, "run_times": {"this_property": ["Our DFT code, r²SCAN+rVV10 single point with Bader charges (18 atoms, 96 k-points): 33 s on 16 vCPUs (Intel Xeon)."]}}